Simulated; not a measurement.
{"title": "Dissociative adsorption, on bare amorphous InGaZnO₄: H₂ dissociates at a bond to H", "sort": "dissociative adsorption", "process": "Steps of this sort occur in chemical vapour and atomic layer deposition. These molecules and this surface are one of many combinations that were calculated for comparison, and need not be a working process.", "equation": "H₂ → H* + H*", "notation": "A star marks what is bound to the surface.", "surface": "bare amorphous InGaZnO₄", "molecules": ["H₂, hydrogen"], "series": [{"series": "on several surfaces: H₂ dissociates at a bond to H", "what_changes": "the surface", "here": "bare amorphous InGaZnO₄"}, {"series": "on bare amorphous InGaZnO₄: HY dissociates at a bond to H", "what_changes": "the molecule HY", "here": "H₂"}], "method": {"slab": "The slab was cut from a glass that the learned potential PET-MAD-S 1.6 quenched from the melt, and that r²SCAN+rVV10 relaxed to zero stress. Its lower part is held, and carries three split water molecules. That potential placed the water, and annealed the slab, and r²SCAN+rVV10 then chose among several forms. This is one patch of 1.2 nm² of one glass, whose sites differ from each other and from other patches'. For this record DFT relaxed all but the 49 held atoms of the slab's 93 (Ga₁₂In₁₂Zn₁₂H₆O₅₁), in a periodic cell of 10.83 by 10.76 Å at 88° (1.16 nm²) that is 25 Å high. Any DFT that went into making the slab beforehand, as for its lattice constants, was done in our DFT code, another plane-wave PAW code.", "dft": "Plane-wave PAW DFT in VASP 6.6.1, with a cutoff of 500 eV, the Γ point alone, Gaussian smearing of 0.01 eV and a dipole correction. Each gas is one molecule in a box, at the same cutoff. The PAW datasets are VASP's Ga_d, H_GW, In_d, O_GW_new and Zn_GW, whose projectors are applied in real space on slabs. Structures were converged on r²SCAN+rVV10's own forces, to 0.03 eV/Å unless a doubt says otherwise, by our optimiser, in which a learned potential only chooses the next point. Each energy is then a single point from a fresh start, with its total moment held at a whole number. Where a closed shell on a slab had orbitals that polarise easily, or a narrow gap, a start with opposed moments was tried too, and a triplet if that won, if the gap was narrow or, in r²SCAN+rVV10, if one atom had filled and empty levels close together. A molecule with a small gap was tried at other total moments. Other methods began from r²SCAN+rVV10's moments, and on a slab kept an open shell's total. The lowest state is given, and that search can miss a lower one. The values in HSE06-D3(BJ), rev-vdW-DF2 and RPBE are such single points on r²SCAN+rVV10's structures, and not those methods' own minima or saddles. RPBE has no dispersion term, so can put a state that dispersion binds, as it does a large adsorbed molecule, far too high. Short launches in RPBE start each run, seed its spins, and print the charges of r²SCAN+rVV10's orbitals, which they then hold still. Their energies and forces, of which VASP can warn, aren't used.", "search": "Paths were searched with the potential PET-MAD (PET-MAD-S 1.6, learned from r²SCAN without spin), with D3(BJ) added. From 8 choices of reacting atoms it relaxed 189 poses with the bonds half made, tried to climb from 30 of them to saddles, and drove the bonds from 20 other starts, and found 49 paths, repeats included. The choices were of these sorts: with the molecule's H brought to an O atom bonded to two Ga, and its H to a Zn atom bonded to three O; with the molecule's H brought to an O atom bonded to one Ga and one In, and its H to an In atom bonded to four O, across the bond between those; with the molecule's H brought to an O atom bonded to one Ga and one In, and its H to a Ga atom bonded to four O; with the molecule's H brought to an O atom bonded to two Ga, and its H to a Ga atom bonded to four O, across the bond between those; with the molecule's H brought to an O atom bonded to two Ga and one Zn, and its H to a Zn atom bonded to three O, across the bond between those; with the molecule's H brought to an O atom bonded to three Zn, and its H to a Zn atom bonded to three O, across the bond between those; with the molecule's H brought to an O atom bonded to one Ga and one In, and its H to a Ga atom bonded to four O, across the bond between those; with the molecule's H brought to an O atom bonded to one Ga, one In and one Zn, and its H to a Zn atom bonded to three O, across the bond between those. A second learned potential made 153 further searches for saddles and relaxed 200 poses of the adsorbed gas. 4 of the lowest paths were then tried in DFT. The record gives one that runs downhill from the gas if there is one, and otherwise the lowest, preferring those without side reactions. Each saddle has a negative curvature in DFT, and was followed down on both sides. A lower path, or another reaction altogether, may exist. Any barrier between the gas and the path's start wasn't searched for in DFT.", "zero_point_terms": "They are harmonic, from the vibrations of 9 atoms at and around the reacting bonds, with all the others held. Each is for r²SCAN+rVV10's own states, and needn't suit a method whose value is between others. DFT's are from central differences of 0.03 Å, which soften the turning of an X–H, so that a free H₂'s or HF's reads up to about 200i cm⁻¹. "}, "known_errors": ["This sort of step missed our check against measurements. Against 2 measured activation energies of water's and methanol's sticking on Si(001), with zero-point terms added, r²SCAN+rVV10 was off by 0.45 eV on average (123% of their mean size), and too low in each. On the same structures the error was 0.27 eV (74%) in HSE06-D3(BJ), 0.33 eV (92%) in rev-vdW-DF2, 0.15 eV (40%) in RPBE. An apparent activation energy of sticking is only a rough measure of the saddle's energy from the gas. No precursor was checked. These checks, and any counts of repeated searches, are from calculations in our DFT code, another code. On our DFT code's structures for 81 cases, VASP's barriers and energies differed from that code's by a mean 0.016 eV in r²SCAN+rVV10 (1.4% of their mean size), by 0.009 eV or less in HSE06-D3(BJ) and RPBE (under 1%), and by 0.031 eV in rev-vdW-DF2 (3%). In the 38 quickest of 64 cases that were repeated whole, r²SCAN+rVV10's values differed by a median 0.013 eV (1%). But three of those searches ended with another path or site, and had values up to fourfold, or 1.5 eV, apart.", "In 97 random steps of this kind, searched with one potential, a second search with twice the tries found a path more than 0.1 eV lower, or one with no barrier, in 16, where barriers averaged 0.9 eV. Three slower ones hadn't ended, and neither search can find a mechanism that wasn't among its routes.", "In our DFT code, a finer k-mesh moved barriers and reaction energies by under 0.01 eV on average (under 1%), and by 0.17 eV at most.", "Energies are electronic ones, extrapolated to no smearing, with no zero-point, thermal or entropy terms and no spin–orbit coupling. They hold for this slab and coverage, and the slab's size wasn't varied for this case."], "reacting_bonds": {"site_and_mechanism": "with the molecule's H brought to an O atom bonded to two Ga, and its H to a Zn atom bonded to three O", "bonds_to_form": ["H95–O66", "H94–Zn62"], "bonds_to_break": ["H95–H94"]}, "outcome": "One saddle was found on the path.", "values": [{"quantity": "barrier", "definition": "The energy of the saddle less that of the path's start.", "eV": {"r²SCAN+rVV10": 0.18, "HSE06-D3(BJ)": 0.21, "rev-vdW-DF2": 0.19, "RPBE": 0.23}, "agreement": "The slab's 3 methods with dispersion span 0.03 eV, or 17% of r²SCAN+rVV10's value.", "zero_point_term_to_add_eV": {"r²SCAN+rVV10": 0.01}}, {"quantity": "saddle's energy from the gas", "definition": "The energy of the saddle less that of the reactants apart. It's negative where the saddle lies below the gas's level.", "eV": {"r²SCAN+rVV10": -0.06, "HSE06-D3(BJ)": -0.01, "rev-vdW-DF2": 0.03, "RPBE": 0.24}, "agreement": "The slab's 3 methods with dispersion lie on both sides of zero, and span 0.09 eV. RPBE, without dispersion, has the opposite sign to r²SCAN+rVV10.", "zero_point_term_to_add_eV": {"r²SCAN+rVV10": 0.1}}, {"quantity": "reverse barrier", "definition": "The energy of the saddle less that of the path's end.", "eV": {"r²SCAN+rVV10": 0.56, "HSE06-D3(BJ)": 0.63, "rev-vdW-DF2": 0.52, "RPBE": 0.64}, "agreement": "The slab's 3 methods with dispersion span 0.11 eV, or 20% of r²SCAN+rVV10's value.", "zero_point_term_to_add_eV": {"r²SCAN+rVV10": -0.08}}, {"quantity": "adsorption energy", "definition": "The energy of the path's start less that of the reactants apart. It's negative where the gas binds, before it reacts. Only places near the reacting sites were searched.", "eV": {"r²SCAN+rVV10": -0.24, "HSE06-D3(BJ)": -0.22, "rev-vdW-DF2": -0.16, "RPBE": 0.01}, "agreement": "The slab's 3 methods with dispersion agree on the sign, and span 0.08 eV, or 33% of r²SCAN+rVV10's value.", "zero_point_term_to_add_eV": {"r²SCAN+rVV10": 0.09}}, {"quantity": "reaction energy", "definition": "The energy of the path's end less that of the reactants apart. It's negative where the step releases energy. The product is the minimum in which this path ends, and may not be the lowest.", "eV": {"r²SCAN+rVV10": -0.61, "HSE06-D3(BJ)": -0.65, "rev-vdW-DF2": -0.49, "RPBE": -0.4}, "agreement": "The slab's 3 methods with dispersion agree on the sign, and span 0.16 eV, or 26% of r²SCAN+rVV10's value. RPBE, without dispersion, has the same sign as r²SCAN+rVV10.", "zero_point_term_to_add_eV": {"r²SCAN+rVV10": 0.18}}, {"quantity": "reaction energy to the lowest product found", "definition": "The same equation's energy, to the lowest product of a separate search over sites and conformers, which a learned potential proposed and DFT relaxed. No path to that product was calculated. This case's series take this value. Its route or site, before it relaxed: with the molecule's H brought to an O atom bonded to two Ga, and its H to a Ga atom bonded to four O, across the bond between those. In it O66 is bonded to H95 and Ga83; Ga81 is bonded to H94, O67, O79 and O69; H94 is bonded to Ga81; H95 is bonded to O66.", "eV": {"HSE06-D3(BJ)": -1.14, "rev-vdW-DF2": -0.87, "RPBE": -0.75}}], "rate_constants": {"about": "log₁₀ of rates in s⁻¹ over one saddle at one site, by harmonic transition-state theory. Each takes its method's energies, and r²SCAN+rVV10's quantum vibrations of the atoms that the zero-point terms cover, with those under 50 cm⁻¹ raised to that. The spread is that of the methods with dispersion. It isn't the whole error, since tunnelling, other paths, anharmonic motion and the other atoms' entropy are left out. None is given where a barrier is too low for the theory, or from a molecule that the method binds by under 3kT. They haven't been checked against measurements, and aren't rates of growth or etching.", "tables": [{"of": "From the gas over the saddle. It's for a free site and an ideal gas at 1 Torr, and holds while adsorbed molecules mostly desorb again. None is given where they would mostly fill the site.", "rates": [{"celsius": 100, "log10_per_second": {"r²SCAN+rVV10": 3.9, "HSE06-D3(BJ)": 3.3, "rev-vdW-DF2": 2.7, "RPBE": -0.2}, "spread_in_decades": 1.2}, {"celsius": 200, "log10_per_second": {"r²SCAN+rVV10": 3.8, "HSE06-D3(BJ)": 3.4, "rev-vdW-DF2": 2.9, "RPBE": 0.6}, "spread_in_decades": 0.9}, {"celsius": 300, "log10_per_second": {"r²SCAN+rVV10": 3.7, "HSE06-D3(BJ)": 3.4, "rev-vdW-DF2": 3.0, "RPBE": 1.1}, "spread_in_decades": 0.7}, {"celsius": 400, "log10_per_second": {"r²SCAN+rVV10": 3.7, "HSE06-D3(BJ)": 3.4, "rev-vdW-DF2": 3.1, "RPBE": 1.5}, "spread_in_decades": 0.6}]}, {"of": "From the path's start over the saddle. The molecule can desorb instead, so this doesn't rank gases by how readily they react.", "rates": [{"celsius": 100, "log10_per_second": {"r²SCAN+rVV10": 9.4, "HSE06-D3(BJ)": 9.0, "rev-vdW-DF2": null, "RPBE": null}}, {"celsius": 200, "log10_per_second": {"r²SCAN+rVV10": 9.8, "HSE06-D3(BJ)": 9.6, "rev-vdW-DF2": null, "RPBE": null}}]}, {"of": "Backwards from the path's end over the saddle.", "rates": [{"celsius": 100, "log10_per_second": {"r²SCAN+rVV10": 5.8, "HSE06-D3(BJ)": 4.8, "rev-vdW-DF2": 6.3, "RPBE": 4.7}, "spread_in_decades": 1.5}, {"celsius": 200, "log10_per_second": {"r²SCAN+rVV10": 7.1, "HSE06-D3(BJ)": 6.4, "rev-vdW-DF2": 7.5, "RPBE": 6.3}, "spread_in_decades": 1.1}, {"celsius": 300, "log10_per_second": {"r²SCAN+rVV10": 8.0, "HSE06-D3(BJ)": 7.4, "rev-vdW-DF2": 8.3, "RPBE": 7.3}, "spread_in_decades": 0.9}, {"celsius": 400, "log10_per_second": {"r²SCAN+rVV10": 8.6, "HSE06-D3(BJ)": 8.1, "rev-vdW-DF2": 8.9, "RPBE": 8.0}, "spread_in_decades": 0.8}]}]}, "notes": ["HSE06-D3(BJ)'s exact exchange is on VASP's coarser grid (PRECFOCK = Fast). "], "states": {"about": "All of these are r²SCAN+rVV10's, unless a key names another method. An atom's number is its place in the cell, and a bonded neighbour is any atom within about 1.3 times the sum of the covalent radii, which at a saddle can be a mere contact. Energies count from the surface before the step, with any arriving gas far away. An imaginary wavenumber is from DFT's curvature along a direction that the optimiser's model gave, so its size is roughly a lower limit. Stiff vibrations are the harmonic ones above 1300 cm⁻¹, of the atoms around the reacting bonds alone. A slab's gap and edges are those of the whole thin slab at its k-points, surface states and underside included, so they aren't the material's own. Where a molecule has no bound empty level, its LUMO is a state of its box. The dipole is the whole cell's, and is positive where its positive end is on top. Bader's charges are from VASP's smooth valence density, in basins that critic2 found, and in tests lay up to 0.23 e from those of our DFT code (about 6% of Si's, and 10% of H's). ", "in_order": [{"state": "the surface before the step", "is": "a minimum", "bonded_neighbours_Å": {"Zn62": "O74 1.87, O71 1.90, O80 1.94", "O66": "Ga81 1.82, Ga83 1.83"}, "bader_charges_e": {"Zn62": 1.25, "O66": -1.18}, "gap_eV": {"r²SCAN+rVV10": 1.92, "HSE06-D3(BJ)": 2.99}, "band_edges_from_the_vacuum_eV": {"r²SCAN+rVV10": {"highest_filled": -7.25, "lowest_empty": -5.33}, "HSE06-D3(BJ)": {"highest_filled": -8.03, "lowest_empty": -5.04}}, "dipole_e_Å": -1.21}, {"state": "the arriving gas", "is": "a molecule of H₂", "lengths_Å": {"H95–H94": 0.74}, "stiff_vibrations_per_cm": [4388], "bonded_neighbours_Å": {"H94": "H95 0.74", "H95": "H94 0.74"}, "bader_charges_e": {"H94": 0.0, "H95": 0.0}, "homo_lumo_gap_eV": {"r²SCAN+rVV10": 10.86, "HSE06-D3(BJ)": 11.46}}, {"state": "the path's start", "is": "a minimum", "energy_eV": -0.24, "lengths_Å": {"H95–O66": 2.68, "H94–Zn62": 2.14, "H95–H94": 0.76}, "stiff_vibrations_per_cm": [4119], "bonded_neighbours_Å": {"Zn62": "O74 1.88, O71 1.91, O80 1.97", "O66": "Ga81 1.83, Ga83 1.83", "H94": "H95 0.76", "H95": "H94 0.76"}, "bader_charges_e": {"Zn62": 1.26, "O66": -1.19, "H94": -0.02, "H95": 0.06, "sum over the atoms from the gas": 0.03}, "gap_eV": {"r²SCAN+rVV10": 1.97, "HSE06-D3(BJ)": 3.04}, "dipole_e_Å": -1.09}, {"state": "the saddle", "is": "a saddle", "energy_eV": -0.06, "lengths_Å": {"H95–O66": 1.45, "H94–Zn62": 1.78, "H95–H94": 0.9}, "angles_deg": {"H94–H95–O66": 175, "H95–H94–Zn62": 111}, "imaginary_wavenumber_per_cm": 522, "stiff_vibrations_per_cm": [1356, 2195], "bonded_neighbours_Å": {"Zn62": "H94 1.78, O74 1.90, O71 1.96, O80 2.05", "O66": "Ga81 1.87, Ga83 1.88", "H94": "H95 0.90, Zn62 1.78", "H95": "H94 0.90"}, "bader_charges_e": {"Zn62": 1.23, "O66": -1.17, "H94": -0.31, "H95": 0.34, "sum over the atoms from the gas": 0.03}, "gap_eV": {"r²SCAN+rVV10": 1.99, "HSE06-D3(BJ)": 3.06}, "dipole_e_Å": -1.09}, {"state": "the path's end", "is": "a minimum", "energy_eV": -0.61, "lengths_Å": {"H95–O66": 0.97, "H94–Zn62": 1.55, "H95–H94": 2.44}, "stiff_vibrations_per_cm": [1782, 3718], "bonded_neighbours_Å": {"Zn62": "H94 1.55, O74 1.90, O71 2.06, O80 2.27", "O66": "H95 0.97, Ga81 1.94, Ga83 1.98", "H94": "Zn62 1.55", "H95": "O66 0.97"}, "bader_charges_e": {"Zn62": 1.05, "O66": -1.28, "H94": -0.38, "H95": 0.67, "sum over the atoms from the gas": 0.3}, "gap_eV": {"r²SCAN+rVV10": 1.92, "HSE06-D3(BJ)": 2.86}, "dipole_e_Å": -0.91}]}, "structures": {"about": "Positions in Å of the reacting groups and the atoms that hold them, with the vacuum along +z. The slab is periodic in its plane, so two bonded atoms may be printed a cell apart. The minima and saddles are r²SCAN+rVV10's.", "the path's start": "Zn62 9.03 0.12 15.55; O66 7.16 -2.81 17.03; O71 7.16 -0.10 15.22; O74 9.40 1.95 15.42; O80 10.37 -1.16 14.88; Ga81 8.29 -3.92 16.12; Ga83 6.73 -1.86 15.53; H94 9.27 -0.17 17.66; H95 8.85 -0.79 17.55", "the saddle": "Zn62 9.08 0.10 15.81; O66 7.43 -2.57 17.03; O71 7.25 -0.08 15.13; O74 9.42 1.94 15.46; O80 10.40 -1.17 14.88; Ga81 8.39 -3.90 16.12; Ga83 6.80 -1.80 15.44; H94 8.95 -0.80 17.34; H95 8.38 -1.49 17.26", "the path's end": "Zn62 9.08 0.14 16.08; O66 7.09 -2.87 17.00; O71 7.21 -0.03 15.23; O74 9.40 1.90 15.41; O80 10.43 -1.18 14.83; Ga81 8.38 -3.98 16.05; Ga83 6.78 -1.74 15.41; H94 9.17 -0.74 17.36; H95 7.44 -2.41 17.78"}, "run_times": ["search for the step's paths with the learned potential PET-MAD and D3(BJ) (95 atoms): 2,462 s on 16 vCPUs (AMD EPYC).", "first guesses at the step's saddles with the learned potential PET-MAD and D3(BJ) (95 atoms): 286 s on 16 vCPUs (AMD EPYC).", "searches for saddles and their ends with a learned potential, and not DFT, 3 runs (95 atoms): 8 to 63 s each on one shared H100.", "turning groups about their bonds, with no energies: 4 s on 4 vCPUs (AMD EPYC).", "relaxations with a learned potential, and not DFT, 2 runs (95 atoms): 13 to 39 s each on one shared H100.", "checks of the proposed structures with the learned potential PET-MAD and D3(BJ), 2 runs (95 atoms): 30 to 85 s each on 8 vCPUs (AMD EPYC).", "r²SCAN+rVV10 relaxation in VASP, with the learned potential PET-MAD choosing the steps, 10 runs (93 to 95 atoms): 657 to 1,346 s each on 32 vCPUs (AMD EPYC, Intel Xeon).", "r²SCAN+rVV10 single point in VASP, after a rough start in RPBE, 13 runs (93 to 95 atoms): 507 to 1,131 s each on 32 vCPUs (AMD EPYC, Intel Xeon).", "r²SCAN+rVV10 relaxation of a molecule in VASP, with the learned potential PET-MAD choosing the steps (2 atoms): 76 s on 8 vCPUs (AMD EPYC).", "r²SCAN+rVV10 single point of a molecule in VASP, after a rough start in RPBE (2 atoms): 79 s on 8 vCPUs (AMD EPYC).", "r²SCAN+rVV10 search for saddles and their ends in VASP, with the learned potential PET-MAD choosing the steps (95 atoms): 10,379 s on 32 vCPUs (AMD EPYC).", "search for the lowest product with the learned potential PET-MAD and D3(BJ) (95 atoms): 265 s on 16 vCPUs (Intel Xeon).", "rev-vdW-DF2 single point in VASP, after a rough start in RPBE, 5 runs (93 to 95 atoms): 966 to 1,758 s each on 16 vCPUs (AMD EPYC, Intel Xeon).", "RPBE single point in VASP, after a rough start in RPBE, 5 runs (93 to 95 atoms): 837 to 1,042 s each on 16 vCPUs (AMD EPYC, Intel Xeon).", "HSE06-D3(BJ) single point in VASP, after a rough start in RPBE, 5 runs (93 to 95 atoms): 1,343 to 3,117 s each on 32 vCPUs (AMD EPYC, Intel Xeon).", "rev-vdW-DF2 single point of a molecule in VASP, after a rough start in RPBE (2 atoms): 25 s on 8 vCPUs (AMD EPYC).", "RPBE single point of a molecule in VASP, after a rough start in RPBE (2 atoms): 20 s on 8 vCPUs (AMD EPYC).", "HSE06-D3(BJ) single point of a molecule in VASP, after a rough start in RPBE (2 atoms): 20 s on 8 vCPUs (AMD EPYC).", "r²SCAN+rVV10 force constants by finite differences in VASP, 4 runs (93 to 95 atoms): 6,067 to 7,885 s each on 32 vCPUs (AMD EPYC, Intel Xeon).", "r²SCAN+rVV10 force constants by finite differences in VASP (2 atoms): 261 s on 8 vCPUs (AMD EPYC)."]}